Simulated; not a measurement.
{"property": "adsorption energy", "adsorbate": "C2H2", "adsorbate_name": "acetylene", "adsorbate_formula": "C2H2", "surface": "Ir(111), with a quarter layer of O in fcc hollows (2×2)", "series": ["Adsorption of the C2 hydrocarbons on Ir(111), with a quarter layer of O in fcc hollows (2×2), changing the order of the C–C bond"], "definition": "The energy of the slab with one adsorbate, less those of the relaxed clean slab and the free adsorbate, so that a negative one means binding. It has no zero-point, thermal or spin–orbit term.", "method": "Plane-wave PAW DFT, with a dipole correction and Gaussian smearing of 0.2 eV, extrapolated to none. r²SCAN+rVV10 relaxed the slabs at a cutoff of 570 eV with a shifted 2×2 mesh, and their energies are single points with a shifted 3×3 mesh. rev-vdW-DF2, vdW-DF2 and RPBE each relaxed the lowest structure and its references again, with no search of its own (so a looser form may be lower in it) and with the slab scaled to its own lattice, at 510 eV (570 for vdW-DF2). The free adsorbate is in a box, at Γ with 0.01 eV of smearing. The DFT code's cutoffs are the middle of a smooth edge, and its single points have its search for lower electronic states. The slab's runs have no spin.", "slab": "The slab was cut from the bulk crystal, with 4 atomic layers. The lowest 2 are held at the bulk's places. Its cell has 64 Ir and 4 O, and one adsorbate on one side, which is 0.98 per nm².", "search": "The learned potential PET-MAD with D3 and another learned potential proposed poses from 208 starts and 48 further moves. DFT took a few steps in 10 trials, and went on to relax 4. The search was for the whole molecule, and didn't look for its reactions, whose products may lie much lower. Starts were put in contact, so a barrier may lie between the gas and a structure here.", "known_errors": "This sort of face wasn't checked against measurements. On others r²SCAN+rVV10 mostly bound small adsorbates too strongly, with mean errors of 23% for atoms, radicals and CO on bare metals, 31% for other molecules there and 41% on bare conducting compounds. Against the RPA on its own structures, on Cu, Ru, Mo and TiN, r²SCAN+rVV10 bound molecules more strongly by 0.42 eV on average (44%, in 38 cases), and atoms and radicals by 0.45 eV (12%, in 17). rev-vdW-DF2 did so by 21% and 13%. In 70 random cases, two searches that were at least as thorough as this one differed by over 0.05 eV in five (by up to 1.2 eV, or about 50%), and in a sixth only one of them found a minimum with the molecule whole. So a lower structure is missed in a few per cent or more. In 25 cases, 1.3 to 2 times the area moved the energy by 0.02 eV on average (1%), and 0.19 at most. On ten metallic faces two more held layers moved CO's and O's energies by 0.06 eV on average (2%), and by 0.13 at most. ", "adsorption_energy_eV": {"r²SCAN+rVV10": -3.11, "rev-vdW-DF2": -2.92, "vdW-DF2": -1.8, "RPBE": -2.32}, "agreement": "The 4 functionals agree on the sign. They span 1.31 eV, or 42% of r²SCAN+rVV10's value.", "in_r²SCAN+rVV10": {"geometry": {"about": "A bond here is a distance within 0.4 Å of the sum of two covalent radii, or 0.3 Å with H.", "binding": "1 of its C is bonded to 1 O of the surface; 1 of its C is bonded to 2 Ir of the surface. Within the slab 2 Ir–O bonds opened.", "bonds_to_the_surface": {"adsorbate C (which had bonds to 1 C and 1 H) to surface O (which had bonds to 3 Ir)": {"ang": [1.26], "bond_index_ICOBI": [1.49]}, "adsorbate C (which had bonds to 1 C and 1 H) to surface Ir": {"ang": [2.11], "bond_index_ICOBI": [0.56]}, "adsorbate C (which had bonds to 1 C and 1 H) to surface Ir (which had 1 O among its neighbours)": {"ang": [2.13], "bond_index_ICOBI": [0.55]}}, "height_of_its_lowest_C_over_the_outermost_O_ang": 0.23, "its_most_changed_bonds_free_and_adsorbed_ang": {"C–C": [[1.198, 1.424]], "C–H": [[1.062, 1.097], [1.063, 1.089]]}, "largest_move_in_the_slab_but_for_H_ang": {"O": 1.74}, "shortest_distance_to_its_periodic_images_ang": 9.09}, "parts_of_the_energy_eV": {"straining_the_slab": 2.54, "straining_the_adsorbate": 3.72, "joining_the_two_in_those_shapes": -9.37}, "rVV10's_term_within_the_whole_eV": -0.27, "bader_charges_e": {"warning": "Some basins in these runs were ill defined or lay off the nuclei, so these charges are less sure than usual.", "net_on_the_adsorbate's_atoms": 0.7, "at_its_closest_bonds_before_and_after": {"surface O (which had bonds to 3 Ir)": [-0.83, -1.1], "surface Ir": [-0.06, 0.07], "adsorbate C (which had bonds to 1 C and 1 H)": [-0.16, 0.85], "surface Ir (which had 1 O among its neighbours)": [0.23, 0.08]}}, "dipole_of_the_free_adsorbate_debye": 0.0, "work_function_clean_and_covered_eV": [5.76, 5.2], "d_band_centre_of_the_clean_site_from_the_fermi_level_eV": {"Ir": -2.27}, "vibrations": {"about": "Harmonic and unscaled. The slab is fixed but for atoms bonded to the adsorbate (unless 6.5 or more times as heavy as their partner), so some modes are partly the slab's. The zero-point change is with all of it fixed. The adsorbed list has only modes with over 12% of their kinetic energy on the adsorbate. Modes against the surface are rough, and those under 100 cm⁻¹ aren't listed.", "free_per_cm": [3516, 3416, 2059, 767, 765, 632, 631], "adsorbed_per_cm": [3089, 3037, 1498, 1357, 1262, 1085, 966, 860, 735, 500, 360, 299, 285, 187, 128], "change_of_zero_point_energy_on_adsorption_eV": 0.16}, "other_relaxed_structures": [{"binding": "2 of its C are each bonded to 2 Ir of the surface.", "closest_bonds": ["adsorbate C (which had bonds to 1 C and 1 H) to surface Ir (which had 1 O among its neighbours), 2.01 Å", "adsorbate C (which had bonds to 1 C and 1 H) to surface Ir (which had 1 O among its neighbours), 2.02 Å"], "energy_from_the_same_zero_eV": -2.71}], "structure": {"about": "In Å, from the slab's nearest atom, with z along the outward normal.", "cell_ang": [[10.844, 0.0, 0.0], [-5.422, 9.391, 0.0], [0.0, 0.0, 29.0]], "adsorbate": ["C -0.02 -1.18 0.43", "C -0.01 -2.35 -0.38", "H -0.05 -1.28 1.52", "H -0.03 -3.27 0.21"], "nearest_atoms_of_the_slab": ["O 0.00 0.00 0.00", "Ir -1.32 -2.26 -2.04", "Ir 1.34 -2.28 -2.02", "Ir 0.03 -4.69 -2.11", "O -1.39 -5.42 -0.81", "Ir 0.00 0.11 -2.08", "Ir 2.67 -4.61 -2.05", "Ir -2.77 -4.59 -2.04", "Ir -2.70 0.10 -2.07", "Ir 2.73 0.08 -2.13"]}}, "as_the_other_functionals_relaxed_it": {"rev-vdW-DF2": {"lattice_longer_by_percent": 0.6, "bond_from_its_C_to_O_ang": 1.27}, "vdW-DF2": {"lattice_longer_by_percent": 4.0, "bond_from_its_C_to_O_ang": 1.27}, "RPBE": {"lattice_longer_by_percent": 1.4, "bond_from_its_C_to_O_ang": 1.27}}, "orbital_levels_from_the_vacuum_eV": {"about": "An empty level within 1.2 eV of the vacuum is left out.", "r²SCAN+rVV10": {"free_adsorbate": {"highest_filled": -7.4}}}, "runs_below": "They are those on the slab with its adsorbate, and any that ran out of memory. The references' had like inputs, and are left out with their warnings. The first steps were stopped after six on purpose, which the DFT code can call a failure.", "run_times": ["relaxations with a learned potential, and not DFT (72 atoms): 16 s on one shared H100.", "search for poses with the learned potential PET-MAD-S 1.6.0 and D3 (72 atoms): 677 s on 16 vCPUs (AMD EPYC).", "r²SCAN+rVV10 first steps from several poses in the DFT code, 3 runs (72 atoms): 772 to 1,548 s each on 8 vCPUs (Intel Xeon).", "r²SCAN+rVV10 relaxation, 3 runs (72 atoms): 245 to 318 s each on 8 vCPUs (AMD EPYC, Intel Xeon).", "r²SCAN+rVV10 forces at displaced structures, for vibrations, in the DFT code (72 atoms): 2,239 s on 8 vCPUs (AMD EPYC).", "r²SCAN+rVV10 single point, 2 runs (72 atoms): 1,230 to 2,373 s each on 8 vCPUs (Intel Xeon).", "rev-vdW-DF2 relaxation (72 atoms): 463 s on 8 vCPUs (Intel Xeon).", "rev-vdW-DF2 single point (72 atoms): 270 s on 8 vCPUs (Intel Xeon).", "vdW-DF2 relaxation (72 atoms): 222 s on 8 vCPUs (AMD EPYC).", "vdW-DF2 single point (72 atoms): 132 s on 16 vCPUs (Intel Xeon).", "RPBE relaxation (72 atoms): 129 s on 8 vCPUs (AMD EPYC).", "RPBE single point (72 atoms): 197 s on 8 vCPUs (Intel Xeon)."]}